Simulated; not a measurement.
{"formula": "Sr2BiGaO6", "space_group": "I4/m", "property": "infrared spectrum", "method": {"name": "r²SCAN, from the harmonic vibrations at Γ and the Born charges", "program": "dft", "known_error": "In our tests of r²SCAN on 200 measured infrared and Raman lines of 41 crystals, half of the frequencies were within 1.6% and nine in ten within 7%, soft ones worst, but no intensity was compared with a measurement."}, "notes": ["By symmetry, the optical modes are 3Ag + 3Bg + 3Eg, seen in Raman spectra alone; 4Au + 5Eu, seen in infrared spectra alone; and Bu, seen in neither.", "Only a few kinds of bond are examined in naming a mode's motion, so it may also stretch others.", "An imaginary frequency means that in r²SCAN the crystal would distort along that vibration.", "The lines are at their harmonic, transverse frequencies, and a negative one is imaginary. Stability away from Γ wasn't calculated. Intensities are areas, averaged over directions and for a mole of the formula as it's written. A relative one has the largest as 100, and is null where symmetry forbids the line. Brackets give the direction of the field that is absorbed. Only the main shares of the kinetic energy are given.", "The values leave out spin–orbit coupling."], "structure": {"cell": {"a": 5.623, "c": 8.225}, "sites": [["Sr", "4d", 0, 0.5, 0.25], ["Bi", "2a", 0, 0, 0], ["Ga", "2b", 0, 0, 0.5], ["O", "4e", 0, 0, 0.2544], ["O", "8h", 0.2058, 0.3096, 0]], "relaxed_in": "r²SCAN", "starting_structure": "a calculated one from the Alexandria database"}, "values": {"infrared_active_lines": 9, "strongest_line_cm-1": null, "as_calculated_for_the_unstable_structure": {"strongest_line_cm-1": 589, "its_intensity_km_per_mol": 1852, "total_intensity_km_per_mol": 7735, "highest_polar_longitudinal_frequency_cm-1": 669, "lines": [{"frequency_cm-1": -56, "symmetry": "Eg", "relative_intensity": null, "raman_active": true, "kinetic_energy": "O 90%"}, {"frequency_cm-1": 129, "symmetry": "Eu (⊥ c)", "relative_intensity": 29, "raman_active": false, "kinetic_energy": "Sr 66%, Bi 17%"}, {"frequency_cm-1": 143, "symmetry": "Eg", "relative_intensity": null, "raman_active": true, "kinetic_energy": "Sr 89%"}, {"frequency_cm-1": 150, "symmetry": "Bg", "relative_intensity": null, "raman_active": true, "kinetic_energy": "Sr 100%"}, {"frequency_cm-1": 160, "symmetry": "Au (∥ c)", "relative_intensity": 5, "raman_active": false, "kinetic_energy": "Sr 67%, Bi 24%"}, {"frequency_cm-1": 210, "symmetry": "Eu (⊥ c)", "relative_intensity": 53, "raman_active": false, "kinetic_energy": "O 79%"}, {"frequency_cm-1": 217, "symmetry": "Au (∥ c)", "relative_intensity": 55, "raman_active": false, "kinetic_energy": "Ga 70%, O 25%"}, {"frequency_cm-1": 235, "symmetry": "Eu (⊥ c)", "relative_intensity": 32, "raman_active": false, "kinetic_energy": "Ga 45%, O 41%"}, {"frequency_cm-1": 239, "symmetry": "Ag", "relative_intensity": null, "raman_active": true, "kinetic_energy": "O 100%"}, {"frequency_cm-1": 261, "symmetry": "Au (∥ c)", "relative_intensity": 41, "raman_active": false, "kinetic_energy": "O 58%, Bi 30%"}, {"frequency_cm-1": 273, "symmetry": "Bu", "relative_intensity": null, "raman_active": false, "kinetic_energy": "O 100%"}, {"frequency_cm-1": 286, "symmetry": "Eu (⊥ c)", "relative_intensity": 53, "raman_active": false, "kinetic_energy": "O 52%, Ga 32%, Bi 17%"}, {"frequency_cm-1": 359, "symmetry": "Eg", "relative_intensity": null, "raman_active": true, "kinetic_energy": "O 99%"}, {"frequency_cm-1": 384, "symmetry": "Bg", "relative_intensity": null, "raman_active": true, "kinetic_energy": "O 100%"}, {"frequency_cm-1": 431, "symmetry": "Ag", "relative_intensity": null, "raman_active": true, "kinetic_energy": "O 100%", "motion": "stretches Bi–O and Ga–O"}, {"frequency_cm-1": 455, "symmetry": "Bg", "relative_intensity": null, "raman_active": true, "kinetic_energy": "O 100%", "motion": "stretches Bi–O and Ga–O"}, {"frequency_cm-1": 572, "symmetry": "Au (∥ c)", "relative_intensity": 49, "raman_active": false, "kinetic_energy": "O 96%", "motion": "stretches Bi–O and Ga–O"}, {"frequency_cm-1": 589, "symmetry": "Eu (⊥ c)", "relative_intensity": 100, "raman_active": false, "kinetic_energy": "O 96%", "motion": "stretches Bi–O and Ga–O"}, {"frequency_cm-1": 698, "symmetry": "Ag", "relative_intensity": null, "raman_active": true, "kinetic_energy": "O 100%", "motion": "stretches Bi–O and Ga–O"}]}}, "ground_state": {"method": "r²SCAN", "program": "dft", "energy_above_hull_meV_per_atom": 22, "magnetic_order": "none"}, "notes_on_the_results": {"notes": ["No line or strength counts as a value, since the structure is unstable.", "The Born charges, as means over directions and each element's atoms, are 2.51 for Sr, 4.53 for Bi, 4.13 for Ga and −2.28 for O. A line's dipole needn't follow from the mean Born charges, since their principal values run from −3.47 to −1.69 for O.", "The remaining notes are on the crystal's structure and ground state.", "At its size, the gap in r²SCAN is typically 20 to 40% too narrow, by our tests, and can be under half the real one."]}, "run_times": {"this_property": ["r²SCAN DFPT Γ-point phonons, permittivity and Born charges with their ground state (10 atoms, 6×6×6 k-mesh, further k-points of its own for the field's response): 40 s on 16 vCPUs (AMD EPYC)."]}}